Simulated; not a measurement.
{"material": "amorphous SiO₂/largely crystalline HfO₂ with an oxide layer of 50% Sm and 50% Sr", "family": "dipole layers between amorphous silica and largely crystalline hafnia", "design": {"dopant": "Sm", "codopant": "Sr", "share": 50}, "added_cations_1e14_per_cm2": {"Sm": 3.63, "Sr": 3.63}, "method": "Learned potentials made this structure. NEP89 quenched the two films, and PET-MAD relaxed them, and then, with every mass set to 25 u, melted the middle of the stack at 5000 K, held it at 3200 K for 4.5 ps, cooled it to 1400 K in 9 ps and then to 100 K, and relaxed it. r²SCAN in our DFT code at 500 eV (PAW, Γ point, dipole correction) then relaxed it for up to 12 steps, towards 0.12 eV/Å. Atoms tagged 0 stayed where the potentials put them, and those tagged 2 moved as one body. The undoped stacks' and crystalline oxides' values were calculated beforehand in our DFT code, with the same PAW files. A threshold shift is the vacuum step of a blank, which is the same stack with a layer of HfO₂, less this stack's. The learned potential is poor for open 4f shells, so it melted Y in place of Sm, and only the DFT relaxation tells the two apart. There Sm is trivalent, with its 4f electrons held in the core, so their levels are left out of the gap.", "check_against_measurements": "This method missed its check: for six elements, differences between mean shifts were 0.32 V off, where 0.25 was allowed and predicting no change gives 0.44. That supports a large change's direction, and not its size. The other quantities are unchecked. No measured shift was compared for Sm. Measured with Sr alone, in other stacks: the most negative of five caps of unknown dose (Kirsch et al., Applied Physics Letters, 2008), whose shifts were 0.25 to 0.6 V in size (Sivasubramani et al., VLSI Symposium 2007).", "limits": "There is no silicon channel, gate metal or fixed charge, and the layer was put at the interface by hand. The potentials have no explicit long-range electrostatics. PET-MAD's energies favour large dipoles more than r²SCAN's do, so it probably exaggerates differences between layers. The slab's free faces can set its gap. The melt's height is fixed by an assumed volume for each oxide, which the added thickness mostly repeats.", "note": "This is one small glass. Its step scatters from glass to glass by 0.6 to 1.2 V, depending on the layer, so only the mean of many is a prediction. A state's shares are as our DFT code divides it among the atoms, and another division would give other shares.", "caution": "Some of these results are doubtful; see the notes after them.", "zero_of_the_shifts": "The blank only adds HfO₂ to HfO₂, which should shift nothing, yet its vacuum step lies 0.26 ± 0.05 V from that of the stack with no layer, for an unknown cause. So the zero of these shifts is unsure by about that much, and those from the blank were mostly more negative than the measured ones.", "threshold_shift_of_all_cells_V": {"mean": -0.923, "standard_error": 0.067, "cells": 128, "mean_from_the_stack_with_no_layer": -0.659}, "r2SCAN": {"vacuum_step_hafnia_less_silica_eV": -0.568, "slab_gap_eV": 4.219, "highest_filled_state_shares": {"O": 0.95, "Si": 0.01, "Hf": 0.03, "Sm": 0.01, "Sr": 0.0}, "lowest_empty_state_shares": {"O": 0.69, "Si": 0.22, "Hf": 0.0, "Sm": 0.02, "Sr": 0.06}, "threshold_shift_V": -1.257, "largest_force_left_eV_per_angstrom": 0.052, "dopants": {"Sm": {"effective_coordination_number": 5.65, "oxygen_bond_angstrom": 2.352, "share_of_its_oxygens_on_Si": 0.47, "share_of_its_oxygens_on_Hf": 0.74}, "Sr": {"effective_coordination_number": 5.33, "oxygen_bond_angstrom": 2.515, "share_of_its_oxygens_on_Si": 0.67, "share_of_its_oxygens_on_Hf": 0.48}}, "Si_O_Si_bridges": 39, "oxygens_on_one_Si": 18, "O_O_bonds": 0}, "structure_from_the_learned_potentials": {"cell_angstrom": [10.5, 10.5, 29.0], "elements": "O Si O O O O O O Si Si O O O Si O O O Si O O Si O O O Si Si O Si Si Si Si O O O O O O Si Si O Si O Si O O O O O Si Si O O O Si O O O Si O O Si O Si O O Si Si O O O O O Hf O O O Hf O O O O O O O O O Hf O Hf O O O O O O O Hf O O O O O Hf O Hf O O O Hf O Hf Hf Hf O O O Hf O Hf Hf O O O Hf Hf O Hf O Hf O O Hf O O O Hf O Hf Hf Hf O Hf O O O Sm O Sm Sr O O Sm O O O Sr O O Sr O Sr Sm", "tags": "110000110001111101010001101100011000100010010101110001001001010101101000212111222211222212122122111221111212222212121111211221222122111112122111111111111111111111", "positions_angstrom": [[3.402, 3.682, 12.435], [0.758, 1.107, 9.344], [7.84, 9.416, 5.651], [8.157, 5.403, 7.44], [1.144, 0.239, 5.898], [3.814, 4.537, 5.638], [0.239, 9.396, 15.413], [6.593, 0.814, 9.764], [5.002, 1.686, 6.174], [2.759, 5.348, 6.601], [5.724, 2.92, 5.428], [3.248, 1.254, 11.594], [4.184, 10.251, 9.65], [3.064, 10.269, 10.878], [9.428, 5.254, 9.613], [9.784, 8.168, 9.952], [7.448, 3.324, 8.949], [9.308, 6.674, 10.476], [1.737, 1.59, 8.02], [6.111, 8.614, 10.295], [8.158, 5.497, 5.813], [0.932, 2.723, 5.7], [3.029, 6.828, 6.02], [2.853, 2.226, 16.328], [10.022, 7.092, 13.293], [9.995, 9.21, 8.704], [10.27, 6.478, 11.78], [4.798, 7.763, 16.388], [6.322, 9.556, 6.217], [4.019, 7.942, 6.635], [8.679, 4.283, 8.491], [5.387, 5.91, 9.949], [7.74, 6.695, 10.858], [1.177, 5.092, 6.5], [6.14, 9.698, 7.835], [0.122, 8.522, 5.655], [0.482, 2.287, 10.419], [4.744, 5.787, 8.497], [5.435, 4.437, 5.882], [9.903, 0.354, 8.753], [3.241, 2.153, 13.012], [5.652, 0.36, 5.557], [0.051, 3.935, 6.278], [6.488, 2.589, 19.273], [9.838, 3.474, 7.672], [5.187, 3.072, 10.102], [8.956, 8.503, 7.691], [1.619, 10.473, 10.111], [6.171, 7.103, 10.907], [6.168, 2.283, 9.133], [4.578, 7.365, 8.072], [5.369, 8.294, 5.803], [9.338, 4.465, 5.324], [9.46, 9.716, 14.415], [8.583, 6.984, 5.413], [2.973, 9.179, 6.545], [8.78, 6.188, 13.858], [1.333, 9.26, 6.502], [5.412, 1.902, 7.719], [1.746, 1.913, 13.67], [9.041, 8.372, 6.069], [9.494, 8.629, 13.198], [1.845, 1.586, 6.4], [0.944, 7.084, 14.09], [5.596, 4.886, 7.444], [8.779, 4.597, 14.235], [5.755, 9.934, 9.401], [3.397, 1.702, 5.991], [3.106, 9.02, 11.817], [3.217, 5.222, 8.184], [0.969, 8.95, 8.058], [6.674, 5.241, 5.183], [6.45, 7.808, 23.39], [1.165, 9.528, 19.943], [10.406, 6.07, 23.764], [9.224, 6.191, 20.192], [7.49, 9.848, 17.178], [4.008, 9.674, 20.114], [2.348, 9.566, 23.811], [5.153, 9.557, 23.76], [2.666, 4.31, 21.987], [10.447, 4.321, 21.8], [8.036, 7.961, 17.884], [9.574, 2.561, 20.028], [2.348, 6.06, 23.805], [7.922, 0.811, 21.999], [6.448, 0.809, 23.387], [7.594, 9.562, 23.817], [2.843, 2.589, 18.241], [10.453, 0.812, 21.803], [6.013, 6.697, 16.3], [10.398, 2.573, 23.754], [2.672, 0.811, 21.996], [6.701, 5.449, 18.708], [5.203, 7.802, 21.802], [7.925, 7.815, 22.006], [1.546, 7.869, 15.963], [10.38, 4.177, 14.402], [3.569, 7.649, 15.294], [5.196, 4.307, 21.794], [2.342, 2.565, 23.806], [3.996, 4.332, 18.104], [5.384, 0.884, 19.7], [1.356, 4.046, 18.402], [2.658, 9.69, 18.564], [10.455, 7.827, 21.811], [4.076, 5.945, 20.12], [7.919, 4.317, 21.994], [3.786, 6.06, 22.277], [7.589, 2.562, 23.805], [9.037, 6.065, 22.29], [1.199, 4.314, 23.384], [5.369, 4.29, 19.611], [5.202, 0.804, 21.799], [1.936, 5.827, 16.568], [5.151, 6.053, 23.756], [10.468, 7.849, 19.697], [8.143, 9.611, 15.297], [2.748, 5.99, 18.491], [0.24, 4.645, 16.46], [5.147, 2.56, 23.753], [8.013, 4.433, 15.673], [6.609, 10.057, 19.049], [1.204, 7.815, 23.394], [1.199, 0.814, 23.388], [10.26, 2.611, 16.552], [3.788, 9.561, 22.282], [7.594, 6.058, 23.815], [9.032, 2.566, 22.28], [9.214, 4.576, 18.03], [10.404, 9.573, 23.774], [3.783, 2.561, 22.276], [3.934, 2.59, 20.124], [1.218, 6.136, 19.823], [9.198, 9.439, 20.2], [7.834, 6.135, 17.103], [8.293, 3.632, 13.021], [6.444, 4.31, 23.382], [10.26, 0.612, 19.623], [9.041, 9.566, 22.294], [2.673, 7.813, 21.999], [10.326, 4.522, 19.713], [3.977, 7.629, 17.871], [1.465, 1.041, 18.528], [4.088, 0.844, 18.149], [4.64, 0.795, 15.924], [9.073, 0.504, 17.974], [10.3, 2.458, 12.743], [3.234, 7.029, 12.944], [9.783, 0.74, 13.904], [1.349, 7.97, 18.04], [8.218, 2.554, 17.504], [5.531, 6.686, 12.294], [4.468, 1.688, 13.935], [9.846, 6.432, 16.431], [6.027, 7.77, 19.581], [2.515, 9.81, 16.491], [5.496, 9.248, 16.432], [5.889, 4.074, 12.229], [6.679, 1.221, 16.656], [2.857, 3.271, 10.082], [1.043, 1.055, 15.743]]}, "structure_after_r2SCAN": {"cell_angstrom": [10.5, 10.5, 29.0], "elements": "O Si O O O O O O Si Si O O O Si O O O Si O O Si O O O Si Si O Si Si Si Si O O O O O O Si Si O Si O Si O O O O O Si Si O O O Si O O O Si O O Si O Si O O Si Si O O O O O Hf O O O Hf O O O O O O O O O Hf O Hf O O O O O O O Hf O O O O O Hf O Hf O O O Hf O Hf Hf Hf O O O Hf O Hf Hf O O O Hf Hf O Hf O Hf O O Hf O O O Hf O Hf Hf Hf O Hf O O O Sm O Sm Sr O O Sm O O O Sr O O Sr O Sr Sm", "tags": "110000110001111101010001101100011000100010010101110001001001010101101000212111222211222212122122111221111212222212121111211221222122111112122111111111111111111111", "positions_angstrom": [[3.152, 3.91, 12.176], [0.746, 1.12, 9.322], [7.84, 9.416, 5.651], [8.157, 5.403, 7.44], [1.144, 0.239, 5.898], [3.814, 4.537, 5.638], [0.176, 9.506, 15.224], [6.594, 0.827, 9.76], [5.002, 1.686, 6.174], [2.759, 5.348, 6.601], [5.724, 2.92, 5.428], [3.214, 1.39, 11.5], [4.172, 10.306, 9.625], [3.063, 10.37, 10.864], [9.424, 5.253, 9.6], [9.79, 8.172, 9.937], [7.448, 3.324, 8.949], [9.292, 6.682, 10.439], [1.737, 1.59, 8.02], [6.082, 8.634, 10.288], [8.158, 5.497, 5.813], [0.932, 2.723, 5.7], [3.029, 6.828, 6.02], [2.829, 2.457, 16.112], [10.012, 7.216, 13.167], [9.995, 9.21, 8.704], [10.283, 6.481, 11.711], [4.793, 7.919, 16.173], [6.322, 9.556, 6.217], [4.019, 7.942, 6.635], [8.679, 4.283, 8.491], [5.385, 5.927, 9.939], [7.731, 6.728, 10.8], [1.177, 5.092, 6.5], [6.14, 9.698, 7.835], [0.122, 8.522, 5.655], [0.46, 2.366, 10.296], [4.744, 5.787, 8.497], [5.435, 4.437, 5.882], [9.903, 0.354, 8.753], [3.143, 2.409, 12.834], [5.652, 0.36, 5.557], [0.051, 3.935, 6.278], [6.426, 2.788, 19.094], [9.838, 3.474, 7.672], [5.175, 3.1, 10.084], [8.956, 8.503, 7.691], [1.6, 10.506, 10.113], [6.163, 7.12, 10.899], [6.158, 2.295, 9.14], [4.578, 7.365, 8.072], [5.369, 8.294, 5.803], [9.338, 4.465, 5.324], [9.42, 9.829, 14.206], [8.583, 6.984, 5.413], [2.973, 9.179, 6.545], [8.703, 6.403, 13.717], [1.333, 9.26, 6.502], [5.412, 1.902, 7.719], [1.717, 2.082, 13.553], [9.041, 8.372, 6.069], [9.512, 8.755, 12.979], [1.845, 1.586, 6.4], [0.937, 7.213, 13.939], [5.596, 4.886, 7.444], [8.699, 4.81, 14.077], [5.741, 9.956, 9.399], [3.397, 1.702, 5.991], [3.14, 9.16, 11.847], [3.217, 5.222, 8.184], [0.969, 8.95, 8.058], [6.674, 5.241, 5.183], [6.415, 8.031, 23.162], [1.13, 9.759, 19.72], [10.371, 6.292, 23.535], [9.193, 6.421, 19.973], [7.481, 10.043, 16.94], [3.979, 9.876, 19.88], [2.313, 9.788, 23.582], [5.118, 9.78, 23.531], [2.632, 4.533, 21.758], [10.412, 4.544, 21.572], [8.033, 8.171, 17.699], [9.534, 2.778, 19.765], [2.314, 6.282, 23.576], [7.888, 1.034, 21.771], [6.414, 1.031, 23.158], [7.56, 9.784, 23.588], [2.824, 2.802, 18.014], [10.419, 1.035, 21.575], [6.005, 6.855, 16.079], [10.364, 2.795, 23.526], [2.638, 1.033, 21.767], [6.685, 5.626, 18.503], [5.169, 8.025, 21.573], [7.89, 8.038, 21.777], [1.546, 8.064, 15.774], [10.306, 4.418, 14.218], [3.576, 7.819, 15.073], [5.161, 4.53, 21.565], [2.308, 2.787, 23.577], [3.984, 4.532, 17.883], [5.339, 1.08, 19.476], [1.356, 4.262, 18.222], [2.622, 9.904, 18.352], [10.42, 8.049, 21.582], [4.058, 6.161, 19.898], [7.884, 4.539, 21.765], [3.752, 6.282, 22.048], [7.555, 2.784, 23.577], [9.002, 6.288, 22.061], [1.164, 4.536, 23.155], [5.331, 4.498, 19.401], [5.167, 1.027, 21.57], [1.941, 6.03, 16.367], [5.117, 6.276, 23.527], [10.422, 8.068, 19.472], [8.075, 9.715, 15.045], [2.73, 6.177, 18.293], [0.236, 4.887, 16.257], [5.113, 2.783, 23.524], [7.94, 4.63, 15.509], [6.586, 10.283, 18.811], [1.17, 8.038, 23.165], [1.165, 1.037, 23.16], [10.221, 2.901, 16.382], [3.754, 9.784, 22.054], [7.56, 6.281, 23.586], [8.998, 2.788, 22.052], [9.228, 4.88, 17.821], [10.37, 9.796, 23.546], [3.748, 2.784, 22.047], [3.886, 2.799, 19.901], [1.189, 6.366, 19.607], [9.164, 9.669, 19.964], [7.827, 6.358, 16.91], [8.192, 3.838, 12.883], [6.41, 4.532, 23.153], [10.227, 0.825, 19.386], [9.006, 9.788, 22.066], [2.638, 8.036, 21.77], [10.311, 4.754, 19.498], [3.962, 7.788, 17.642], [1.423, 1.246, 18.26], [4.048, 1.048, 17.92], [4.588, 0.953, 15.623], [9.099, 0.682, 17.684], [10.223, 2.645, 12.552], [3.187, 7.054, 12.805], [9.72, 0.862, 13.724], [1.322, 8.189, 17.836], [8.133, 2.814, 17.348], [5.521, 6.712, 12.282], [4.503, 2.172, 13.667], [9.832, 6.658, 16.198], [5.999, 7.989, 19.358], [2.518, 9.977, 16.273], [5.502, 9.392, 16.25], [5.753, 4.081, 12.305], [6.645, 1.383, 16.405], [2.831, 3.305, 9.892], [0.93, 1.22, 15.638]]}, "notes_on_the_results": {"known_limit": "Where our DFT code holds a lanthanide's 4f shell in the core, it uses pslibrary's PAW files with an added f projector. That projector was set by agreement with VASP, so a repeat in VASP isn't wholly independent. "}, "run_times": ["melt and quench of 2 cells with the learned potential PET-MAD, 64 runs (162 atoms): 2,085 to 5,682 s each on 4 vCPUs (AMD EPYC, Intel Xeon).", "r²SCAN relaxation in our DFT code, 128 runs (162 atoms): 158 to 825 s each on 16 vCPUs (AMD EPYC, Intel Xeon).", "HSE06 single point in our DFT code, 4 runs (162 atoms): 717 to 1,024 s each on 16 vCPUs (Intel Xeon)."]}